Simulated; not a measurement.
{"formula": "Ti12PtSn3", "space_group": "Pmmm", "property": "relaxed structure and formation energy", "method": {"name": "r²SCAN", "program": "dft", "known_error": "On alloys and other crystals with few anions or none in our tests, it missed measured formation enthalpies by 0.05 eV per atom and volumes by 1.5% on average. Its competing phases and elements may have used any of our builds. Put on one zero, their energies agreed within 0.13 meV per atom in nine of ten, but about one magnetic run in fifty ended in another state."}, "notes": ["A learned potential took the relaxation's first steps, and DFT finished it. No distortion of lower symmetry was looked for, except any that an order of spins or orbitals brings, so the crystal may be unstable against one.", "The values with spin–orbit coupling rest on a further run, with no atom moved and the spins started along c. All the others leave it out.", "The hull is built from a list of measured and predicted phases of these elements, in the same method. Most of those were relaxed by a learned potential and then loosely by DFT, which in a few left the potential's cell as it was.", "In our tests the cohesive energies of 22 transition metals missed by 0.4 eV per atom on average, and a compound carries its elements' errors in proportion.", "The states at the Fermi level are averaged over about 0.1 eV.", "A label such as Ti1 counts that element's sites, in the structure's order.", "The formation energy is relative to ω-Ti (lower in r²SCAN than its usual form), fcc Pt and grey Sn.", "Our list of phases has no other structure of this formula, so none was compared.", "r²SCAN puts grey tin, the reference for Sn, about 0.1 eV per atom too far below white tin, the metal (against the real difference in Mehl et al., arXiv:2010.07168). So a metal's formation energy can be about 0.1 eV too high for each Sn atom, as our fit to measured intermetallics also finds, with a wide scatter. That changes its energy above the hull only where elemental Sn is a competing phase.", "r²SCAN can give a metal moments that are too large, or that the real one lacks, and can choose the wrong order."], "caution": "Some of these results are doubtful; see the notes after them.", "structure": {"cell": {"a": 5.189, "b": 5.188, "c": 10.352}, "sites": [["Ti", "2i", 0.2604, 0, 0], ["Ti", "2j", 0.2517, 0, 0.5], ["Ti", "2r", 0, 0.5, 0.1174], ["Ti", "2r", 0, 0.5, 0.3723], ["Ti", "4v", 0.5, 0.2552, 0.239], ["Pt", "1f", 0.5, 0.5, 0], ["Sn", "1h", 0.5, 0.5, 0.5], ["Sn", "2q", 0, 0, 0.2488]], "relaxed_in": "r²SCAN", "before_relaxation": {"source": "a calculated one from the Alexandria database", "space_group": "Pmmm", "cell": {"a": 5.177, "b": 5.191, "c": 10.356}, "sites": [["Ti", "2i", 0.2591, 0, 0], ["Ti", "2j", 0.2487, 0, 0.5], ["Ti", "2r", 0, 0.5, 0.1193], ["Ti", "2r", 0, 0.5, 0.373], ["Ti", "4v", 0.5, 0.2553, 0.2395], ["Pt", "1f", 0.5, 0.5, 0], ["Sn", "1h", 0.5, 0.5, 0.5], ["Sn", "2q", 0, 0, 0.2494]]}}, "values": {"formation_energy_eV_per_atom": -0.421, "energy_above_hull_meV_per_atom": 10, "cohesive_energy_eV_per_atom": 4.9, "band_gap_eV": 0.0, "states_at_fermi_level_per_eV_per_atom": 0.76, "unenhanced_sommerfeld_coefficient_mJ_per_K2_per_mol_of_atoms": 1.78, "density_g_per_cm3": 6.71, "volume_Å3_per_atom": 17.42, "magnetic_order": "ferrimagnetic", "kind_of_order_is_decided_in_this_method": true, "net_moment_μB_per_formula_unit": 0.89, "formation_energy_with_spin_orbit_eV_per_atom": -0.423, "band_gap_with_spin_orbit_eV": 0.0, "states_at_fermi_level_with_spin_orbit_per_eV_per_atom": 0.76, "dimensions_of_bonding": 3, "is_polar": false, "nearest_neighbours_Å": {"Ti–Ti": 2.43, "Ti–Pt": 2.78, "Ti–Sn": 2.89}, "neighbours": {"Ti1 and Ti3": "10 Ti (2 at 2.43 to 2.70 and 8 at 3.07 to 3.17 Å), 2 Pt at 2.87 to 2.88 Å and 2 Sn at 2.91 to 2.93 Å", "Ti2 and Ti4": "10 Ti (2 at 2.58 to 2.64 and 8 at 3.19 to 3.27 Å) and 4 Sn at 2.89 to 2.91 Å", "Ti5": "10 Ti (2 at 2.54 to 2.65 and 8 at 3.07 to 3.27 Å), 1 Pt at 2.78 Å and 3 Sn (2 at 2.91 and 1 at 2.99 Å)", "Pt": "12 Ti (4 at 2.78, 4 at 2.87 and 4 at 2.88 Å) [distorted icosahedron]", "Sn1 and Sn2": "12 Ti at 2.89 to 2.99 Å [icosahedron]"}, "lowest_mixture_of_other_formulas": [{"formula": "Ti3Sn", "space_group": "Pm-3n", "share_of_atoms": 0.75, "formation_energy_eV_per_atom": -0.344, "structure_is_by_analogy": true}, {"formula": "Ti3Pt", "space_group": "Pm-3n", "share_of_atoms": 0.25, "formation_energy_eV_per_atom": -0.694, "structure_is_from": "the Materials Project"}], "energy_above_that_mixture_meV_per_atom": 10}, "notes_on_the_results": {"notes": ["The relaxed crystal is itself among the listed phases, one from Alexandria.", "In its magnetic order, a distortion shifts atoms by up to 0.02 Å, which is averaged out in the structure that is given."]}, "run_times": {"relaxation_and_ground_state": ["The learned potential PET-MAD, first guess at the structure, which DFT may not use (16 atoms): 12 s on 4 vCPUs (AMD EPYC).", "r²SCAN single point, 2 runs (16 atoms): 18 s (144 k-points, light settings) and 30 s (48 k-points, spin-polarised) on 4 vCPUs (AMD EPYC).", "r²SCAN single point, 38 runs (spin-polarised): from 12 s (16 atoms, 144 k-points, light settings) to 1.9 min (32 atoms, 64 k-points, light settings) on 16 vCPUs (AMD EPYC), summing to 32 min.", "r²SCAN relaxation, 6 runs (spin-polarised): from 48 s (16 atoms, 144 k-points, 5 steps) to 7.8 min (32 atoms, 72 k-points, 11 steps) on 16 vCPUs (AMD EPYC), summing to 22 min.", "r²SCAN single point, 11 runs (spin-polarised, light settings): from 84 s (32 atoms, 75 k-points) to 3.5 min (16 atoms, 144 k-points) on 16 vCPUs (AMD EPYC), summing to 25 min.", "r²SCAN single point with band energies (32 atoms, 150 k-points, bands at 100 k-points, spin-polarised): 2.6 min on 16 vCPUs (AMD EPYC).", "r²SCAN single point with density of states (32 atoms, 32 k-points, 256-point k-mesh for the density of states, spin-polarised): 76 s on 16 vCPUs (AMD EPYC).", "r²SCAN+SOC single point with density of states (32 atoms, 32 k-points, 256-point k-mesh for the density of states): 3.2 min on 16 vCPUs (AMD EPYC).", "Together these used 23 vCPU-hours."]}}